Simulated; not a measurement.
{"formula": "Co4B6O13", "space_group": "I-43m", "property": "orbital make-up of the electronic states", "method": {"name": "r²SCAN+U (U = 2.3 eV on Co), with Löwdin's projections of the states", "program": "our DFT code", "known_error": "In our tests on eleven compounds of Cr to Ni, VASP's U, which acts on other orbitals than our DFT code's, gave the d states 1 to 9 points more of the valence edge, in one made the lowest empty state another band's, and moved the d states' centre up by up to 0.4 eV and the anion's p down by up to 0.6 in the five where those were compared, while another choice of orbitals often changes a share by 10 to 60% of itself."}, "notes": ["Our DFT code projects the states on free atoms' orbitals, made orthogonal by Löwdin's method, and our own script averages over energy, so counts and shares are approximate.", "A shell's centre is the mean energy of the middle 80% of its filled states, over all its element's atoms, and its marks are the means around their 10% and 90% points. Its count includes its share of the bonds, so a formally empty shell has one too.", "What a shell has below the lowest energy that is counted, as in the 2s bands of N, O and F, is left out, so its count can be short.", "Energies are from the valence-band top, and states are counted down to −12 eV. A shell may have gaps between its marks, so its centre is a mean and needn't be a level. Weight in a distant band can pull a mark far out, and the centre too.", "The U lowers the filled states of the shell that it acts on and raises the empty ones, so these figures depend on its size.", "The shares of the highest filled and the lowest empty state are means over any states that are degenerate with them. Those within 0.3 eV can differ, since a flatter band nearby can outweigh that state.", "The rest of the states lies in shells that aren't named, such as most elements' outer s, or in no orbital, as between the atoms. Most metals' empty p shells aren't projected on, so their neighbours' counts and shares take in part of that weight.", "The remaining notes are on the crystal's structure and ground state.", "In our tests on oxides, the gap in r²SCAN with a U missed measured ones by 0.5 eV on average, and was about as often too wide as too narrow.", "r²SCAN+U can choose the wrong magnetic order, or give one to a crystal that really has none."], "caution": "The crystal's structure or ground state is in some doubt; see the notes after the results.", "values": {"filled_shells": {"Co 3d": {"electrons_per_atom": 7.2, "centre_eV": -2.38, "lower_mark_eV": -5.2, "upper_mark_eV": -0.3}, "B 2p": {"electrons_per_atom": 1.1, "centre_eV": -6.43, "lower_mark_eV": -8.6, "upper_mark_eV": -3.1}, "O 2p": {"electrons_per_atom": 5.0, "centre_eV": -3.96, "lower_mark_eV": -8.1, "upper_mark_eV": -1.0}}, "shares_within_0.3_eV_of_the_valence_band_top_percent": {"Co 3d": 64, "O 2p": 35, "the rest": 1}, "shares_within_0.3_eV_of_the_conduction_band_bottom_percent": {"Co 3d": 83, "O 2p": 7, "B 2p": 1, "the rest": 9}, "shares_of_the_highest_filled_state_percent": {"Co 3d": 62, "O 2p": 36, "the rest": 1}, "shares_of_the_lowest_empty_state_percent": {"Co 3d": 58, "O 2p": 8, "the rest": 34}}, "structure": {"cell": {"a": 7.488}, "sites": [["Co", "8c", 0.1536, 0.1536, 0.1536], ["B", "12d", 0.25, 0.5, 0], ["O", "2a", 0, 0, 0], ["O", "24g", 0.1408, 0.1408, 0.4171]], "relaxed_in": "r²SCAN+U (U = 2.3 eV on Co)", "starting_structure": "a measured one from the Crystallography Open Database"}, "ground_state": {"method": "r²SCAN+U", "program": "our DFT code", "energy_above_hull_meV_per_atom": 0, "magnetic_order": "antiferromagnetic"}, "notes_on_the_results": {"notes": ["The remaining notes are on the crystal's structure and ground state.", "The electrons with a U may settle in several states, and this is the lowest that a search found in this cell."]}, "run_times": {"this_property": ["Our DFT code, r²SCAN+U single point with density of states (23 atoms, 5×5×5 k-mesh, 11×11×11 k-mesh for the density of states, spin-polarised): 97 s on 16 vCPUs (AMD EPYC)."]}}